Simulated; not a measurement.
{"formula": "Ba2GaAl4Si3", "space_group": "P-4m2", "property": "optical response and colour of a metal", "method": {"name": "r²SCAN", "program": "dft", "known_error": "In our tests on 21 metals, its reflectance near 633 nm missed the measured one by 4 percentage points in the median, but by 19 to 28 in copper, TiN and AuAl₂, and in an earlier test by 38 in VN."}, "notes": ["The spectrum is that of independent particles, without local fields or spin–orbit coupling. The free electrons' damping isn't calculated, but taken as 0.1 eV. The transitions between bands are smeared by 0.1 eV, and their lifetimes, which would smooth peaks and dips, are left out.", "A reflectance is a flat surface's at normal incidence, and the colour is that of its mirror reflection in daylight. They and ε are means over polarisations. The film is free-standing and has that mean ε, and the sunlight is AM1.5G. The sphere is far smaller than the wavelength, and a value for a range is a mean over photon energy. The dip is the lowest clear local minimum from 390 to 750 nm, and its place is only rough.", "The lowest plasmon is taken as the first energy at which ε₁ rises through zero with an ε₂ under 2, or under 5 if that zero is sharp. The strongest peak of energy loss can lie far higher. Over 8 eV ε₁ often grazes zero, so the plasmon can be many eV wide, and another zero could have counted. Its energy hasn't been tested against measurement."], "values": {"unscreened_plasma_energy_of_free_electrons_eV": 5.03, "least_unscreened_plasma_energy_over_polarisations_eV": 1.52, "polarisation_of_plasmon_and_onset": "across c", "lowest_plasmon_eV": 12.6, "interband_onset_eV": null, "reflectance_percent": {"450 nm": 56, "550 nm": 56, "633 nm": 53, "650 nm": 53}, "permittivity_at_633_nm": {"ε1": 5.8, "ε2": 20}, "dip_in_reflectance": {"wavelength_nm": 650, "reflectance_percent": 53}, "interband_ε2": {"0.5 eV": 32, "0.75 eV": 29, "1 eV": 24, "1.25 eV": 20, "1.5 eV": 17, "2 eV": 21, "3 eV": 19, "5 eV": 6.3}, "colour_CIELAB": {"L*": 79, "a*": -2, "b*": 0, "C*": 2}, "sunlight_absorbed_by_an_opaque_piece_percent": 40, "daylight_through_a_10_nm_film_percent": 19, "width_of_hyperbolic_range_eV": 0.21, "absorption_of_a_small_sphere_in_water_um2_per_um3": {"400 to 700 nm": 12, "700 to 1350 nm": 4.9}, "mean_interband_ε2_from_800_to_2500_nm": 24}, "structure": {"cell": {"a": 4.666, "c": 10.168}, "sites": [["Ba", "2g", 0, 0.5, 0.243], ["Ga", "1a", 0, 0, 0], ["Al", "1c", 0.5, 0.5, 0.5], ["Al", "1d", 0, 0, 0.5], ["Al", "2g", 0, 0.5, 0.8792], ["Si", "1b", 0.5, 0.5, 0], ["Si", "2g", 0, 0.5, 0.6202]], "relaxed_in": "r²SCAN", "starting_structure": "a calculated one from the Alexandria database"}, "ground_state": {"method": "r²SCAN", "program": "dft", "energy_above_hull_meV_per_atom": 90, "magnetic_order": "none"}, "notes_on_the_results": {"notes": ["The free electrons' plasma energy is 5.03 eV (6.1 across c and 1.5 along c). The plasmon is given for light polarised across c, where the crystal conducts best. With the transitions between bands, the lowest plasmon lies at 12.60 eV, where that polarisation's ε₁ rises through zero and ε₂, with the free electrons' part, is 0.27.", "Up to 8 eV, the mean ε₂ of the transitions between bands has a local peak of 23 at 2.3 eV. For light polarised across c, the ε₂ of the transitions between bands is already over 1 at 0.3 eV, the lowest energy that is looked at, so no onset is given. A clear window, in which it stays under 1 just above the plasmon, is looked for only where the plasmon lies under 5 eV.", "At 633 nm, by axis, ε is −0.70 + 20i across c and 19 + 20i along c. Depending on the polarisation, it reflects 54% across c and 50% along c, a contrast of 5 points by the unrounded values.", "The absorption of a small sphere of it in water has no strong, clear peak between 0.5 and 5 eV, but rises to 70 μm² per μm³ by 5 eV. The sphere's plasmon needs ε₁ near −3.5 and a small ε₂.", "From 0.44 eV to 0.65 eV the crystal is hyperbolic: ε₁ is negative for one polarisation and positive for another, and in both larger in size than ε₂. The loss matters least at 0.52 eV, where ε is −121 + 62i across c and 24 + 19i along c. Its lower end is set by the positive ε₁, and just beyond it ε is 18 + 19i along c. Its upper end is set by the positive ε₁, and just beyond it ε is 24 + 24i along c."]}, "run_times": {"this_property": ["r²SCAN single point with independent-particle optics (10 atoms, 294 k-points, 147-point k-mesh for the optics, 104 bands, k·p interpolation between the k-points): 61 s on 4 vCPUs (Intel Xeon)."]}}